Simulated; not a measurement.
{"formula": "AuAs2Te", "space_group": "P2/m", "property": "Mössbauer parameters", "of": {"nucleus": "197Au"}, "method": {"name": "r²SCAN", "program": "dft", "known_error": "Those of linear gold(I) were 11 to 38% too small, and those of square-planar gold(III) up to 1.9 mm/s off, most of all where the measured one is near zero."}, "notes": ["Spin–orbit coupling is left out, which can move the gradients at and beside Au and Te. In our tests it moved some heavy elements' by next to nothing, and Bi's in Bi₂Se₃ by over half."], "structure": {"cell": {"a": 4.833, "b": 3.976, "c": 4.947, "beta": 107.99}, "sites": [["Au", "1a", 0, 0, 0], ["As", "2n", 0.2641, 0.5, 0.8114], ["Te", "1g", 0.5, 0, 0.5]], "relaxed_in": "r²SCAN", "starting_structure": "a calculated one from the Alexandria database"}, "values": {"sites": {"Au": {"isomer_shift_mm_per_s": null, "quadrupole_splitting_mm_per_s": 0.71, "Vzz_1e21_V_per_m2": 6.41, "asymmetry": 0.5, "Vzz_axis": "at 78° to its shortest bond (to As)"}}}, "ground_state": {"method": "r²SCAN", "program": "dft", "energy_above_hull_meV_per_atom": 127, "magnetic_order": "none"}, "notes_on_the_results": {"notes": ["The parameters are for atoms at rest. Velocities are for the γ ray of 77.3 keV. The splitting has the sign of eQVzz, for the ground level's tabulated quadrupole moment Q of +547 mb (Stone, IAEA, INDC(NDS)-0833, 2021).", "At Au the isomer shift comes out as +2.29 mm/s.", "By Löwdin's projections in the DFT code, Au's d orbitals hold 9.57 electrons, and dxy + dx²−y² − (dxz + dyz)/2 − dz² is −0.05, with z along the axis of Vzz. These counts move charge from anions to cations, so they compare only between sites with like neighbours, and to about 0.03 electron. A positive imbalance makes Vzz more positive, but uneven p orbitals, which aren't counted, often outweigh it.", "The isomer shift is against a source in Pt, from the density at the nucleus by a straight line that is fitted to the measured shifts of 12 sites. It misses those by nearly a fifth of their range, so the shift isn't given as a value."]}, "run_times": {"this_property": ["r²SCAN single point with electric field gradients (4 atoms, 10,752 k-points): 55 s on 16 vCPUs (Intel Xeon).", "r²SCAN single point with electric field gradients on a coarser k-mesh as a check (4 atoms, 4,312 k-points): 2.2 min on 4 vCPUs (Intel Xeon).", "r²SCAN single point (4 atoms, 2,268 k-points): 23 s on 16 vCPUs (Intel Xeon).", "Together these used 30 vCPU-minutes."]}}